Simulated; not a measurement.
{"title": "Diffusion of Ga through TiN, by N vacancies", "series": ["Ga in conducting nitrides, on a non-metal's site", "Guests in TiN, on the N site"], "method": "Plane-wave PAW DFT in our DFT code, in a neutral periodic cell of the ideal crystal, of fixed size, at 0 K, with no zero-point energy or spin–orbit coupling. The learned potential PET-OMat-S 1.0 proposed starting structures, and gives none of the values. r²SCAN relaxed them with quicker settings: a 2×2×2 k-mesh, a smearing of 0.2 eV, coarser grids, larger cores for a host's late metals, and plane waves that fade out around 390 eV. r²SCAN's energies are single points at those structures, on a 6×6×6 mesh (interpolated from a coarser one) with that cutoff at 510 eV and a search for lower electronic and magnetic states, and are extrapolated from a smearing of 0.1 eV to none. PBEsol, RPBE and optB86b-vdW gave single points on the coarse mesh, with spin only where r²SCAN has moments and with those structures stretched to each one's own lattice, and take r²SCAN's correction for the mesh.", "search": "The potential found 3 forms and tried 23 paths between them. r²SCAN then made 4 relaxations, screened the saddles that could matter by single points, and made 2 climbing-image elastic bands, from bent starts. No saddle's vibrations were calculated. The search allows one vacancy, within 5.4 Å of the guest, and at most one host atom on a wrong site, so it leaves out clusters of vacancies. This is diffusion through the perfect lattice, while in a real film grain boundaries are often much faster.", "definitions": "The migration barrier is the highest saddle of the lowest path found on which the guest can travel without end, over the defect's lowest form. The pair has to travel as a whole, so the vacancy must also get round the guest, or leave it and come back. A binding energy is positive where the two attract. The activation energies are the highest saddle over the lone guest on its site, with and without the cost of making the vacancy, and hold at low temperature while few guests are paired. But where a vacancy costs less than the binding energy, most guests on these sites are paired in equilibrium, so the one with equilibrium vacancies counts from the pair, and equals the migration barrier. Clusters aren't allowed for. A guest that prefers another sort of site has to pay that difference too. A removed host atom goes to a reservoir at either of two limits. Each is where the host meets that pure element (hexagonal close-packed Ti; N₂ gas) or, if that comes first, where the other element's vacancies cost nothing. Each method has its own limits, which are named as in r²SCAN. These are outer bounds, which ignore antisites, the host's other compounds and any that the guest would form. A relaxation volume is by how much the defect would swell a free crystal, and directions are on the conventional cell's three axes.", "known_errors": "Against measurements, the main method's activation energies with equilibrium vacancies, taken at a pure element's chemical potential or midway between the two and not at these records' narrower limits, were 51% off on average (2.25 eV, and at worst 101% too high, for Mo in MoSi₂) for 10 cases in TiC, ZrC, NbC, NiAl, MoSi₂, TiSi₂, CoSi₂ and TiN, and 9 were too high. That misses our mark for the values. The other functionals erred alike. The cell's size and the search's limits explain a part. The rest, which wasn't tested, is probably that real samples are off stoichiometry, and diffuse by clusters of defects or along boundaries. So diffusion in a real film may be many decades faster. The barrier wasn't checked apart from the other terms. In tests, a final mesh 1.6 times as dense moved 9 barriers by 0.01 eV on average (0.4% of their size, and 0.03 eV at most), and 21 vacancies' formation energies by 0.03 eV on average (1.4% of their size, and 0.13 eV at most). Cells of twice the size moved 14 barriers by 0.09 eV on average (3.0% of their size, and 0.39 eV at most), and 12 vacancies' formation energies by 0.07 eV on average (2.3% of their size, and 0.29 eV at most). VASP in our DFT code's place moved 7 barriers by 0.01 eV on average (0.3% of their size, and 0.02 eV at most), and 4 vacancies' formation energies by 0.01 eV on average (0.3% of their size, and 0.02 eV at most). The search can miss a lower path or form. Of 53 routes that a test searched again, twice as hard and with other potentials, 4 ended with a saddle or a resting form over 0.1 eV lower, and 2 with one that much higher, by up to 23% of the barrier. Binding energies are less sure in proportion. The denser mesh moved 7 of them by 0.03 eV on average (9% of their size, and 0.06 eV at most), and the larger cells moved 10 by 0.04 eV (10%, and 0.14 eV at most).", "host": {"name": "TiN", "structure": "rock salt", "space_group": "Fm-3m (225)", "r²SCAN lattice constants, Å": [4.232, 4.232, 4.232], "r²SCAN bulk modulus, GPa": 296, "supercell": "128 sites, at least 11.97 Å from their images", "formation energy, eV per atom": {"r²SCAN": -1.95, "PBEsol": -1.93, "RPBE": -1.52, "optB86b-vdW": -1.94}, "r²SCAN mean Bader charges, e": {"Ti": 1.83, "N": -1.83}, "r²SCAN chemical potentials, in eV from the pure elements'": {"Ti-rich (where N vacancies cost nothing)": {"Ti": -0.89, "N": -3.01}, "N-rich (where Ti vacancies cost nothing)": {"Ti": -3.11, "N": -0.8}}}, "values": {"migration barrier, eV": {"r²SCAN": 3.06, "PBEsol": 2.83, "RPBE": 2.61, "optB86b-vdW": 2.89}, "vacancy's formation energy, eV": {"against pure N": {"r²SCAN": 3.01, "PBEsol": 2.77, "RPBE": 2.05, "optB86b-vdW": 2.93}, "Ti-rich (where N vacancies cost nothing)": {"r²SCAN": 0.0, "PBEsol": 0.0, "RPBE": 0.0, "optB86b-vdW": 0.0}, "N-rich (where Ti vacancies cost nothing)": {"r²SCAN": 2.22, "PBEsol": 2.54, "RPBE": 1.76, "optB86b-vdW": 2.52}}, "activation energy with equilibrium vacancies, eV": {"Ti-rich (where N vacancies cost nothing)": {"r²SCAN": 3.06, "PBEsol": 2.83, "RPBE": 2.61, "optB86b-vdW": 2.89}, "N-rich (where Ti vacancies cost nothing)": {"r²SCAN": 5.16, "PBEsol": 5.31, "RPBE": 4.29, "optB86b-vdW": 5.34}}, "binding energy of the lowest pair, eV": {"r²SCAN": 0.12, "PBEsol": 0.06, "RPBE": 0.09, "optB86b-vdW": 0.06}, "activation energy at a fixed concentration of vacancies, eV": {"r²SCAN": 2.94, "PBEsol": 2.77, "RPBE": 2.52, "optB86b-vdW": 2.83}, "r²SCAN binding energy of a pair 5.18 Å apart, partly with the quicker settings, eV": -0.01, "the path's highest hop that moves the guest": {"in which": "the guest moves 2.81 Å", "its top over the lowest pair, eV": {"r²SCAN": 2.45, "PBEsol": 2.33, "RPBE": 2.17, "optB86b-vdW": 2.31}}, "directions": "That barrier is for travel in all three dimensions.", "agreement": "r²SCAN, PBEsol, RPBE and optB86b-vdW put the migration barrier from 2.61 to 3.06 eV, a spread of 15% of r²SCAN's value."}, "rates": {"about": "Each is log₁₀ of a rate in s⁻¹, as ν exp(−E/kT) with that functional's energy. ν is 11 THz, the frequency in a sine-shaped well of the limiting hop's r²SCAN height, length and mass. That leaves out the entropy and the number of equivalent hops, which can add two or more decades, and an error of 0.1 eV is 0.75 decades at 400 °C.", "one pair's passages over the highest saddle": {"100 °C": {"r²SCAN": -28.3, "PBEsol": -25.1, "RPBE": -22.2, "optB86b-vdW": -26.0}, "400 °C": {"r²SCAN": -9.9, "PBEsol": -8.1, "RPBE": -6.5, "optB86b-vdW": -8.6}, "800 °C": {"r²SCAN": -1.3, "PBEsol": -0.2, "RPBE": 0.8, "optB86b-vdW": -0.5}}}, "the lowest form, in r²SCAN": {"form": "The guest is on a site of N, 0.09 Å from its centre. Empty site: N (2.9 Å from the guest).", "guest's nearest atoms' distances, Å": {"Ti": [2.28, 2.28, 2.3, 2.3, 2.33, 2.33]}, "guest's Bader charge, e": -1.2, "guest's Bader volume, Å³": 16.5, "guest's moment, μB": 0.0, "relaxation volume, Å³": 13.0, "atoms around the guest (x y z from it, Å)": "Ti 0.00 2.27 -0.20; Ti 0.00 -0.20 2.27; Ti -2.30 -0.07 -0.07; Ti 2.30 -0.06 -0.06; Ti 0.00 -2.33 -0.08; Ti 0.00 -0.08 -2.33; N 2.13 2.08 -0.07; N 2.13 -0.07 2.08; N -2.13 -0.07 2.08; N -2.13 2.08 -0.07; N 0.00 2.08 -2.22; N 0.00 -2.22 2.08; N -2.14 -0.06 -2.20; N 2.14 -2.20 -0.07; N 2.14 -0.07 -2.20; N -2.14 -2.20 -0.06; N 0.00 -2.19 -2.19"}, "the highest saddle, in r²SCAN": {"on a hop in which": "an atom of N moves 3.02 Å", "that atom's nearest atoms' distances, Å": {"Ga": [1.88], "Ti": [1.9, 1.91, 2.05, 2.37], "N": [2.41]}, "guest's nearest atoms' distances, Å": {"N": [1.88], "Ti": [2.32, 2.32, 2.32, 2.34, 2.35, 2.35]}, "guest's Bader charge, e": -0.59, "guest's Bader volume, Å³": 14.1, "guest's moment, μB": 0.0, "relaxation volume, Å³": 17.9, "atoms around the guest (x y z from it, Å)": "N -1.11 1.33 0.73; Ti -0.08 -0.11 2.31; Ti 0.04 -0.09 -2.32; Ti 2.32 -0.07 0.02; Ti 0.01 -2.34 0.03; Ti -2.34 -0.18 0.07; Ti 0.23 2.34 -0.15; N -2.11 -0.06 -2.09; N 0.04 2.08 -2.14; N 2.16 -0.07 -2.13; N 2.14 -0.06 2.15; N 2.21 2.09 -0.01; N 0.01 -2.20 -2.11; N 2.14 -2.19 0.02; N 0.00 -2.20 2.16; N -2.14 -2.22 0.02; N -2.22 -0.19 2.25"}, "path": {"about": "Energies here are r²SCAN's with the quicker settings, over form A, which is the lowest with the final ones. These hops can be repeated without end, and each round advances the guest by 1.5 Å along [1 -1 0] on average.", "forms": {"A": {"energy, eV": 0.0, "form": "The guest is on a site of N, 0.09 Å from its centre. Empty site: N (2.9 Å from the guest)."}}, "hops": [{"from": "A", "to": "A", "in which": "an atom of N moves 3.02 Å", "top, eV": 3.08}, {"from": "A", "to": "A", "in which": "the guest moves 2.81 Å", "top, eV": 2.48}]}, "run_times": ["r²SCAN relaxation of the perfect supercell, in our DFT code (128 atoms): 56 s on 16 vCPUs (AMD EPYC).", "r²SCAN single points at the full cutoff, on the fine mesh with a search for lower electronic states, and on the coarse mesh, in our DFT code, 2 runs (127 to 128 atoms): 344 to 346 s each on 32 vCPUs (AMD EPYC).", "single points in PBEsol, RPBE, optB86b-vdW, in our DFT code, 2 runs (127 to 128 atoms): 116 to 128 s each on 8 vCPUs (AMD EPYC).", "relaxations of a reference crystal or molecule in each functional, in our DFT code, 8 runs (2 to 8 atoms): 6 to 79 s each on 8 vCPUs (AMD EPYC).", "a search for forms and paths with the learned potential PET-OMat-S 1.0, which only proposes structures (127 atoms): 500 s on 8 vCPUs (AMD EPYC).", "a stretch of the search for the lowest path, which is many r²SCAN relaxations and elastic bands, in our DFT code (127 atoms): 48 s on one H100.", "r²SCAN single points at the full cutoff, on the fine mesh with a search for lower electronic states, and on the coarse mesh, in our DFT code, 5 runs (127 to 128 atoms): 35 to 46 s each on one H100.", "single points in PBEsol, RPBE, optB86b-vdW, in our DFT code, 2 runs (127 to 128 atoms): 12 to 27 s each on one H100.", "a search for single sites' forms with the learned potential PET-OMat-S 1.0, which only proposes structures, 2 runs (127 to 128 atoms): 68 to 340 s each on 4 vCPUs (AMD EPYC).", "r²SCAN relaxations of one site, in our DFT code, 2 runs (127 to 128 atoms): 56 to 78 s each on 8 vCPUs (AMD EPYC)."]}